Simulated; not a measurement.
{"step": "CH3CH2CH2C* → CH3CH2CHC* + H*", "face": "Mo₃Si(110)", "about": "Part of a network of reactions for the thermal atomic layer deposition of Mo3Si on itself. The slab was cut from the crystal at rev-vdW-DF2's lattice (a = 4.891 Å), and is 6.7 Å thick, with its lowest 44% of atoms held and Si outermost. In rev-vdW-DF2 it had the lowest surface energy of 15 endings of 5 low-index faces that aren't polar, each in its smallest cell, at chemical potentials midway between those of the film's equilibria with its two neighbouring solids. In rev-vdW-DF2's tests of this slab with Cl, CO and an adatom, a finer k-mesh than the energies' moved an energy of adsorption by up to 0.008 eV (0.5%), a wider cell (where the site was the same) by 0.005 eV (0.3%), and more held layers by 0.05 eV (3.1%), where the percentages are of those energies' mean size.", "method": "Plane-wave PAW DFT in our DFT code. rev-vdW-DF2 made the structures and vibrations, from starts that learned potentials proposed, and r²SCAN+rVV10, optB88-vdW and RPBE are single points on those structures. optB88-vdW is close kin to rev-vdW-DF2, so their agreement shows little, and RPBE has no dispersion, so it binds large fragments too weakly. A star marks what is adsorbed. Each fragment is alone in its cell on a clean face, where a film that grows is crowded and rough. Energies are electronic, with no zero-point energy unless they say so. The slab is Mo48Si24, with its lowest 32 atoms held, in a cell of 1.35 nm² by 25 Å, with a dipole correction. Its k-mesh is 2×2 shifted for structures and 3×3 shifted for energies, which are extrapolated from a Gaussian smearing of 0.2 eV. Each energy had a search for lower electronic states. rev-vdW-DF2's also tested for a magnet, and the other methods have spin only where it found one. Wavenumbers are with the slab held still, so by the reduced mass the stretch of a bond to one of its atoms is too low, by up to about half where that atom is much the lighter. Reactants and products are each at their lowest found, and apart, from runs that aren't among those timed here. Atoms count as bonded within 1.22 times the sum of their covalent radii plus 0.1 Å, and hollows of different stacking aren't told apart.", "search": "The learned potential PET-MAD began 18 scans and 40 guesses with the bonds half made, and refined the lowest, which it also tried at 24 other places. Another learned potential climbed from 32 copies of the lowest tops. DFT tried 3 of the lowest paths, and a lower one may exist. Moves between sites and conformers are taken to be faster than the step. One calculator jumped between all these structures, which is the likely cause of any warning on its trajectory's energy.", "known_errors": ["Against 15 barriers of small molecules on Ru, Rh, Ir and NiAl, derived from measurements (three are those of functionals that match molecular beams, one of them RPBE), the mean absolute error was 0.41 eV (46% of the mean size) in rev-vdW-DF2, 0.50 (55%) in r²SCAN+rVV10, 0.35 (39%) in optB88-vdW and 0.16 (18%) in RPBE. On average rev-vdW-DF2 put the 7 from the gas 0.56 eV (77%) too low, the 5 splittings on the surface 0.29 eV (31%) too low and the 3 recombinations 0.28 eV (22%) too high. In rev-vdW-DF2, 29 differences between them of over 0.2 eV (0.87 on average) were 58% off, and 86% had the right sign. So rev-vdW-DF2 missed our pass mark (0.2 eV and 25%, with differences under 50% off and 85% right in sign). RPBE met it. Trends between faces are barely tested. No measured case had a halogen, a precursor or a large ligand, or was on Mo or a silicide.", "A random 162 steps were searched again on PET-MAD alone, about three times as hard and from another seed. In rev-vdW-DF2 its top was over 0.1 eV lower (about 14% of a typical barrier) in 24, and that much higher in 11. Only 10 of the lower ones were converged saddles that lead to the products, and those were at most 0.5 eV lower.", "As a test of the program alone, VASP made r²SCAN+rVV10 single points on the same structures for 1099 steps of smaller fragments without spin. Its barriers differed from our DFT code's by a mean 0.004 eV (0.6% of their mean size), and by at most 0.03."], "outcome": "The top is a saddle that was converged on DFT's forces, with a negative curvature along its mode. DFT relaxations from its two sides gave the structures before and after it. Those could stop at 0.05 eV/Å, so either may be a shelf and no true minimum.", "top_above_the_reactants_eV": {"rev-vdW-DF2": 0.46, "r²SCAN+rVV10": 0.46, "optB88-vdW": 0.52, "RPBE": 0.62, "range": "0.16 eV, 31% of their mean size (0.06 eV without RPBE)"}, "reaction_energy_eV": {"rev-vdW-DF2": 0.18, "r²SCAN+rVV10": 0.18, "optB88-vdW": 0.24, "RPBE": 0.37, "range": "0.19 eV, 78% of their mean size (0.06 eV without RPBE)", "signs": "agree"}, "rates": {"about": "By transition-state theory, at kT/h over the highest in free energy of the top and the two sides, with no tunnelling, diffusion or count of equivalent paths. Where two fragments meet, a constant is per site, and is to be multiplied by both coverages. The adsorbate's atoms vibrate harmonically on a rigid slab, with imaginary modes and those under 50 cm⁻¹ raised to that, which understates the entropy of what is loosely bound.", "°C": [200, 300, 400], "forward": {"rev-vdW-DF2_zero_point_change_to_the_top_eV": -0.13, "rev-vdW-DF2_prefactor_over_the_top_at_300_°C_per_s": "3.0e+12", "log10_rate_constant_per_s": {"rev-vdW-DF2": [8.9, 9.6, 10.1], "r²SCAN+rVV10": [8.9, 9.6, 10.1], "optB88-vdW": [8.3, 9.1, 9.6], "RPBE": [7.3, 8.2, 8.9], "range": [1.6, 1.4, 1.2], "range_without_RPBE": [0.6, 0.5, 0.5]}}, "backward": {"rev-vdW-DF2_zero_point_change_to_the_top_eV": -0.03, "rev-vdW-DF2_prefactor_over_the_top_at_300_°C_per_s": "1.1e+13", "log10_rate_constant_per_s": {"rev-vdW-DF2": [10.2, 10.8, 11.1], "r²SCAN+rVV10": [10.2, 10.8, 11.1], "optB88-vdW": [10.2, 10.8, 11.1], "RPBE": [10.6, 11.1, 11.4], "range": [0.4, 0.3, 0.3], "range_without_RPBE": [0.0, 0.0, 0.0]}}}, "in_rev-vdW-DF2": {"apart": {"CH3CH2CH2C*": "C to 2 Mo and 1 Si", "CH3CH2CHC*": "C to 2 Mo and 1 Si; C to 1 Mo", "H*": "H to 3 Mo"}, "along_the_path": {"before": {"eV_against_the_top_on_the_structures_mesh": -0.21, "parting_C2–H3_Å": 1.21, "bonded": "C to 2 Mo and 1 Si; C to 1 Mo; H to 1 Mo"}, "top": {"eV_against_the_top_on_the_structures_mesh": 0.0, "parting_C2–H3_Å": 1.66, "bonded": "C to 2 Mo and 1 Si; C to 1 Mo; H to 1 Mo"}, "after": {"eV_against_the_top_on_the_structures_mesh": -0.12, "parting_C2–H3_Å": 2.26, "bonded": "C to 2 Mo and 1 Si; C to 1 Mo; H to 1 Mo and 1 Si"}}, "at_the_top": {"bonds_to_the_slab_Å": {"C1–Si(s)": [1.86], "C1–Mo(s)": [2.16, 2.23], "C2–Mo(s)": [2.42], "H3–Mo(s)": [1.8]}, "own_bonds_Å": {"C1–C2": 1.43, "C2–C5": 1.52, "C5–C8": 1.53}, "bader_charge_e": -1.33, "bader_charges_e": {"C1": -1.18, "C2": -0.08, "C5": 0.06, "C8": 0.02}, "work_function_eV": {"clean": 4.7, "with_it": 4.35}, "d_band_centre_of_the_bonded_atoms_when_clean_eV": -0.28, "largest_move_of_a_slab_atom_Å": 0.18, "wavenumbers_cm-1": "770i 51 85 120 210 236 264 379 462 507 584 642 769 868 984 1022 1058 1091 1205 1239 1283 1341 1363 1410 1442 1447 1646 2911 2934 2942 2955 2995 3014", "structure_Å": "C1 0.00 0.00 1.00; C2 -1.04 0.37 1.90; H3 -2.42 0.86 1.13; H4 -0.94 1.36 2.38; C5 -1.71 -0.67 2.79; H6 -1.00 -0.89 3.61; H7 -1.82 -1.61 2.22; C8 -3.05 -0.24 3.37; H9 -3.82 -0.17 2.59; H10 -2.98 0.73 3.88; H11 -3.41 -0.98 4.11; Mo(s) -1.62 0.52 -0.44; Mo(s) 1.40 0.75 -0.47; Si(s) 0.03 -1.58 0.02"}}, "run_times": ["a search for a fragment's poses with the learned potential PET-MAD (83 atoms): 482 s on 16 vCPUs (AMD EPYC).", "a search for a step's saddles with the learned potential PET-MAD (83 atoms): 1,289 s on 16 vCPUs (AMD EPYC).", "rev-vdW-DF2 search for a saddle and its ends in our DFT code, with the learned potential PET-MAD choosing the steps (83 atoms): 702 s on 16 vCPUs (AMD EPYC).", "rev-vdW-DF2 relaxation of a slab in our DFT code (72 atoms): 31 s on 16 vCPUs (AMD EPYC).", "rev-vdW-DF2 single point on a slab in our DFT code, with a search for lower electronic states, 3 runs (72 to 83 atoms): 15 to 431 s each on 16 vCPUs (AMD EPYC).", "r²SCAN+rVV10 single point on a slab in our DFT code, with a search for lower electronic states, 2 runs (72 to 83 atoms): 108 to 314 s each on 16 vCPUs (AMD EPYC, Intel Xeon).", "optB88-vdW single point on a slab in our DFT code, with a search for lower electronic states, 2 runs (72 to 83 atoms): 43 to 89 s each on 16 vCPUs (AMD EPYC, Intel Xeon).", "RPBE single point on a slab in our DFT code, with a search for lower electronic states, 2 runs (72 to 83 atoms): 35 to 42 s each on 16 vCPUs (AMD EPYC).", "searches for saddles and their ends with a learned potential, and not DFT (83 atoms): 23 s on one shared H100.", "rev-vdW-DF2 force constants of an adsorbate by finite differences in our DFT code, 2 runs (83 atoms): 674 to 780 s each on 16 vCPUs (AMD EPYC, Intel Xeon)."]}